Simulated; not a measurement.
{"formula": "Cs3GeSe3", "space_group": "C2/c", "property": "spin–orbit splittings at the band edges", "method": {"name": "r²SCAN with spin–orbit coupling", "program": "dft", "known_error": "In our tests on 11 semiconductors with no atom heavier than tellurium, r²SCAN's split-off energies were typically 5% under the measured ones (in Carrier and Wei, arXiv:cond-mat/0403409), while its gaps are usually too narrow, and its spin splittings have had only one test against measurement (Sakano et al., arXiv:1205.3005)."}, "notes": ["The bands, and so the gap, were made self-consistent with spin–orbit coupling, with no atom moved.", "The crystal has an inversion, which with time reversal keeps every level twofold, so no band's spins are split.", "Coordinates of k are in the reciprocal axes of the conventional cell.", "The remaining notes are on the crystal's structure and ground state.", "The gap in r²SCAN+rVV10 is typically 20 to 30% too narrow, by our tests."], "values": {"r²SCAN_gap_without_the_coupling_eV": 2.06, "r²SCAN_gap_with_the_coupling_eV": 2.04, "valence_top_at": "near k = (0.83, 0, 0.33)", "conduction_bottom_at": "near k = (1, 0, −0.33)", "valence_spin_splitting_meV": 0, "valence_spin_splitting_coefficient_α_eV_Å": 0, "conduction_spin_splitting_meV": 0, "conduction_spin_splitting_coefficient_α_eV_Å": 0}, "structure": {"cell": {"a": 16.25, "b": 13.386, "c": 9.551, "beta": 96.98}, "sites": [["Cs", "4e", 0, 0.0785, 0.25], ["Cs", "4e", 0, 0.4013, 0.25], ["Cs", "8f", 0.0951, 0.3096, 0.6254], ["Cs", "8f", 0.2144, 0.0306, 0.678], ["Ge", "8f", 0.1785, 0.2581, 0.0412], ["Se", "8f", 0.0866, 0.1392, 0.9255], ["Se", "8f", 0.1256, 0.421, 0.9801], ["Se", "8f", 0.1849, 0.2325, 0.2897]], "relaxed_in": "r²SCAN+rVV10", "starting_structure": "a measured one from the Crystallography Open Database"}, "ground_state": {"method": "r²SCAN+rVV10", "program": "dft", "energy_above_hull_meV_per_atom": 0, "magnetic_order": "none"}, "notes_on_the_results": {"notes": ["Without the coupling, neither edge is a threefold level that lies clear of the other bands, so no split-off energy is given."]}, "run_times": {"this_property": ["r²SCAN single point (28 atoms, 12 k-points): 28 s on 4 vCPUs (AMD EPYC).", "r²SCAN single point (28 atoms, 48 k-points): 20 s on 16 vCPUs (AMD EPYC).", "r²SCAN single point with band energies, 4 runs (28 atoms, 12 k-points): from 24 s (bands at 33 k-points) to 45 s (bands at 49 k-points) on 16 vCPUs (AMD EPYC), summing to 2.2 min.", "r²SCAN+SOC single point with band energies (28 atoms, 12 k-points, with a search for the band edges over many further k-points): 49 s on 16 vCPUs (AMD EPYC).", "Together these used 55 vCPU-minutes."]}}